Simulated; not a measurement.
{"formula": "V3Al", "space_group": "P4/mmm", "property": "plasma frequency and Fermi velocity", "method": {"name": "r²SCAN", "program": "The DFT code and BoltzTraP2 26.3.1", "known_error": "In our tests on 28 metals, its plasma frequencies missed the measured ones by 13% in the median and were mostly too high, most of all in the magnets Fe and FeSn, at 1.7 and 2.6 times the measured."}, "notes": ["BoltzTraP2 interpolated the bands from 168 irreducible k-points. The sums over the Fermi surface are at 300 K, without spin–orbit coupling. The plasma frequency is Drude's, unscreened. All electrons are taken to have one mean free path λ, which isn't calculated. Correlations that make electrons heavier are left out.", "These are the figures of the magnetic order that is given, and can change much with that order.", "The remaining notes are on the crystal's structure and ground state.", "r²SCAN can give a metal moments that are too large, or that the real one lacks, and can choose the wrong order.", "r²SCAN's large moments on V made several metals' volumes over 5% too large in our tests."], "caution": "The crystal's structure or ground state is in some doubt; see the notes after the results.", "values": {"plasma_frequency_eV": 2.54, "rms_fermi_velocity_1e5_m_per_s": 2.89, "resistivity_times_mean_free_path_1e-16_ohm_m2": 23.7, "lowest_plasma_frequency_eV": 2.32, "highest_plasma_frequency_eV": 2.94, "resistivity_times_mean_free_path_along_best_axis_1e-16_ohm_m2": 16.6, "resistivity_times_mean_free_path_along_worst_axis_1e-16_ohm_m2": 30.2}, "structure": {"cell": {"a": 4.235, "c": 3.167}, "sites": [["V", "1a", 0, 0, 0], ["V", "2e", 0, 0.5, 0.5], ["Al", "1c", 0.5, 0.5, 0]], "relaxed_in": "r²SCAN", "starting_structure": "a calculated one from the Alexandria database"}, "ground_state": {"method": "r²SCAN", "program": "dft", "energy_above_hull_meV_per_atom": 63, "magnetic_order": "antiferromagnetic"}, "notes_on_the_results": {"notes": ["The plasma frequency is 2.32 eV in the ab plane and 2.94 along c, with a root mean square of 2.54. On their own k-mesh, these sums have 0.42 states per eV and atom at the Fermi level.", "The resistivity times λ is 30.2 × 10⁻¹⁶ Ω m² in the ab plane and 16.6 along c, with a harmonic mean of 23.7.", "The remaining notes are on the crystal's structure and ground state.", "The crystal lies 63 meV per atom above another structure of this formula, one from our own calculations in space group Fm-3m."]}, "run_times": {"this_property": ["r²SCAN single point with band energies, 3 runs (8 atoms, 810 k-points, spin-polarised): from 14 s (bands at 75 k-points) to 23 s (bands at 320 k-points) on 16 vCPUs (Intel Xeon), summing to 52 s.", "BoltzTraP2, band interpolation and Boltzmann transport, 2 runs (8 atoms, 12 bands): 5 s (75 irreducible k-points) and 5 s (168 irreducible k-points) on 4 vCPUs (AMD EPYC).", "Together these used 15 vCPU-minutes."]}}